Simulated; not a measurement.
{"formula": "CaCu2Al9", "space_group": "I4_1/amd", "property": "electric field gradients and quadrupole couplings", "method": {"name": "r²SCAN", "program": "dft", "known_error": "In our tests on 74 crystals, 83 quadrupole couplings of various elements lay typically 10% from the measured ones, and within 25% four times in five, though small ones can be far off."}, "notes": ["The gradients are for atoms at rest. Vzz is the tensor's principal value of largest size. A coupling is the size of eQVzz/h, for the isotope's tabulated quadrupole moment Q (Stone, IAEA, INDC(NDS)-0833, 2021). A site's number counts its element's sites in the structure's order."], "caution": "Some of these results are doubtful; see the notes after them.", "values": {"sites": {"Ca": {"Vzz_1e21_V_per_m2": -0.25, "asymmetry": 0.0, "isotope": "43Ca", "quadrupole_coupling_size_MHz": 0.242, "highest_NQR_line_MHz": 0.052}, "Cu": {"Vzz_1e21_V_per_m2": -0.46, "asymmetry": 0.94, "Vzz_axis": "towards a neighbouring Al", "isotope": "63Cu", "quadrupole_coupling_size_MHz": 2.46, "highest_NQR_line_MHz": 1.4}, "Al1": {"Vzz_1e21_V_per_m2": -0.06, "asymmetry": 0.0, "isotope": "27Al", "quadrupole_coupling_size_MHz": 0.218, "highest_NQR_line_MHz": 0.065}, "Al2": {"Vzz_1e21_V_per_m2": 0.78, "asymmetry": 0.72, "isotope": "27Al", "quadrupole_coupling_size_MHz": 2.76, "highest_NQR_line_MHz": 0.764}}}, "structure": {"origin_choice": 2, "cell": {"a": 10.66, "c": 7.057}, "sites": [["Ca", "4a", 0, 0.75, 0.125], ["Cu", "8d", 0, 0, 0.5], ["Al", "4b", 0, 0.25, 0.375], ["Al", "32i", 0.1231, 0.0498, 0.1841]], "relaxed_in": "r²SCAN", "starting_structure": "a calculated one from the Alexandria database"}, "ground_state": {"method": "r²SCAN", "program": "dft", "energy_above_hull_meV_per_atom": 67, "magnetic_order": "none"}, "notes_on_the_results": {"notes": ["At Cu, a coarser mesh of k-points changes the gradient by 13%.", "By Löwdin's projections, Cu's d orbitals hold 9.68 electrons, and dxy + dx²−y² − (dxz + dyz)/2 − dz² is 0.00, with z along the axis of Vzz. These counts move charge from anions to cations, so they compare only between sites with like neighbours, and to about 0.03 electron. A positive imbalance makes Vzz more positive, but uneven p orbitals, which aren't counted, often outweigh it.", "At Ca, Al1 and Al2, a coarser mesh of k-points may change the gradient by up to a quarter, or by 0.04 × 10²¹ V/m² where it is small.", "Where the asymmetry is near 1, Vzz's sign and axis say little."]}, "run_times": {"this_property": ["r²SCAN single point with electric field gradients, 2 runs (24 atoms): 16 s (500 k-points) and 16 s (256 k-points) on 16 vCPUs.", "r²SCAN single point (24 atoms, 256 k-points): 10 s on 16 vCPUs (AMD EPYC).", "Together these used 11 vCPU-minutes."]}}